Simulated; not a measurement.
{"title": "Ga dissolved in Mo₃Si", "series": ["Ga in silicides, between the sites", "Ga in silicides, on a metal's site", "Ga in silicides, on a non-metal's site", "Guests in Mo₃Si, between the sites", "Guests in Mo₃Si, on the Mo site", "Guests in Mo₃Si, on the Si site"], "method": "Plane-wave PAW DFT in our DFT code, in a neutral periodic cell of the ideal crystal, of fixed size, at 0 K, with no zero-point energy or spin–orbit coupling. The learned potential PET-MAD-S 1.6 proposed starting structures, and gives none of the values. r²SCAN relaxed them with quicker settings: a 2×2×2 k-mesh, a smearing of 0.2 eV, coarser grids, larger cores for a host's late metals, and plane waves that fade out around 390 eV. r²SCAN's energies are single points at those structures, on a 5×5×5 mesh (interpolated from a coarser one) with that cutoff at 450 eV and a search for lower electronic and magnetic states, and are extrapolated from a smearing of 0.1 eV to none. PBEsol, RPBE and optB86b-vdW gave single points on the coarse mesh, with spin only where r²SCAN has moments and with those structures stretched to each one's own lattice, and take r²SCAN's correction for the mesh.", "definitions": "A solution energy is that of putting one guest atom in the crystal, and is positive where that costs energy. The guest comes from orthorhombic (α) Ga. A removed host atom goes to a reservoir at either of two limits. Each is where the host meets that pure element (body-centred cubic Mo; diamond-cubic Si) or, if that comes first, where the other element's vacancies cost nothing. Each method has its own limits, which are named as in r²SCAN. These are outer bounds, which ignore antisites, the host's other compounds and any that the guest would form. A relaxation volume is by how much the defect would swell a free crystal, from the cell's pressure. The strain energy is roughly what that swelling would take off the solution energy, and hasn't been taken off. A route's highest saddle includes the making of any vacancy, and so is its activation energy in equilibrium, along its easiest direction. Routes and sites that aren't listed aren't compared, and may be lower.", "known_errors": "These solution energies haven't been checked against measurements. Interstitials' barriers in compounds haven't been checked against measurements. In compounds, activation energies were on average 51% off the measured ones, and 9 of 10 were too high. That misses our mark for the values. In tests, a final mesh 1.6 times as dense moved 9 solution energies by 0.03 eV on average (0.9% of their size, and 0.06 eV at most). Cells of twice the size moved 15 solution energies by 0.05 eV on average (1.4% of their size, and 0.19 eV at most). VASP in our DFT code's place moved 9 solution energies by 0.01 eV on average (0.3% of their size, and 0.03 eV at most).", "doubts": ["Some of these results are doubtful; see the notes after them."], "host": {"name": "Mo₃Si", "structure": "Cr₃Si type (A15)", "space_group": "Pm-3n (223)", "r²SCAN lattice constants, Å": [4.884, 4.884, 4.884], "r²SCAN bulk modulus, GPa": 264, "supercell": "128 sites, at least 13.81 Å from their images", "formation energy, eV per atom": {"r²SCAN": -0.33, "PBEsol": -0.37, "RPBE": -0.31, "optB86b-vdW": -0.31}, "r²SCAN mean Bader charges, e": {"Mo": 0.21, "Si": -0.62}, "r²SCAN chemical potentials, in eV from the pure elements'": {"Mo-rich": {"Mo": 0.0, "Si": -1.32}, "Si-rich": {"Mo": -0.44, "Si": 0.0}}}, "sites": {"on the Mo site": {"solution energy, eV": {"against pure Mo": {"r²SCAN": 1.8, "PBEsol": 1.73, "RPBE": 1.73, "optB86b-vdW": 1.76}, "Mo-rich": {"r²SCAN": 1.8, "PBEsol": 1.73, "RPBE": 1.73, "optB86b-vdW": 1.76}, "Si-rich": {"r²SCAN": 1.36, "PBEsol": 1.24, "RPBE": 1.33, "optB86b-vdW": 1.36}}, "agreement": "r²SCAN, PBEsol, RPBE and optB86b-vdW put its value against pure Mo from 1.73 to 1.80 eV, a spread of 4% of r²SCAN's value.", "in r²SCAN": {"guest's nearest atoms' distances, Å": {"Mo": [2.45, 2.45, 2.98, 2.98, 2.98, 2.99, 2.99, 2.99, 2.99, 2.99], "Si": [2.73, 2.73, 2.74, 2.74]}, "guest's Bader charge, e": 0.2, "guest's Bader volume, Å³": 12.4, "guest's moment, μB": 0.0, "relaxation volume, Å³": 0.7, "those distances in the perfect crystal, Å": {"Mo": [2.44, 2.44, 2.99, 2.99, 2.99, 2.99, 2.99, 2.99, 2.99, 2.99], "Si": [2.73, 2.73, 2.73, 2.73]}, "guest's distance from the site, Å": 0.0, "largest move of a host atom, Å": 0.01, "strain energy of the fixed cell, eV": 0.0, "atoms around the guest (x y z from it, Å)": "Mo 2.45 0.00 0.00; Mo -2.45 0.00 0.00; Si 1.23 -2.44 0.00; Si 1.23 2.44 0.00; Si -1.23 0.00 -2.44; Si -1.23 0.00 2.45; Mo -1.22 -2.43 -1.23; Mo -1.22 -2.43 1.23; Mo -1.22 2.43 -1.23; Mo -1.22 2.43 1.23; Mo 1.22 -1.23 -2.43; Mo 1.22 -1.23 2.43; Mo 1.22 1.23 -2.43; Mo 1.22 1.23 2.43"}}, "on the Si site": {"solution energy, eV": {"against pure Si": {"r²SCAN": 0.52, "PBEsol": 0.65, "RPBE": 0.6, "optB86b-vdW": 0.53}, "Mo-rich": {"r²SCAN": -0.81, "PBEsol": -0.83, "RPBE": -0.63, "optB86b-vdW": -0.7}, "Si-rich": {"r²SCAN": 0.52, "PBEsol": 0.65, "RPBE": 0.6, "optB86b-vdW": 0.53}}, "agreement": "r²SCAN, PBEsol, RPBE and optB86b-vdW put its value against pure Si from 0.52 to 0.65 eV, a spread of 25% of r²SCAN's value.", "in r²SCAN": {"guest's nearest atoms' distances, Å": {"Mo": [2.75, 2.75, 2.75, 2.75, 2.75, 2.75, 2.75, 2.75, 2.75, 2.75, 2.75, 2.75]}, "guest's Bader charge, e": -0.31, "guest's Bader volume, Å³": 13.5, "guest's moment, μB": 0.0, "relaxation volume, Å³": 1.9, "those distances in the perfect crystal, Å": {"Mo": [2.73, 2.73, 2.73, 2.73, 2.73, 2.73, 2.73, 2.73, 2.73, 2.73, 2.73, 2.73]}, "guest's distance from the site, Å": 0.0, "largest move of a host atom, Å": 0.02, "strain energy of the fixed cell, eV": 0.0, "atoms around the guest (x y z from it, Å)": "Mo 2.46 1.22 0.00; Mo 2.46 -1.23 0.00; Mo -2.46 -1.22 0.00; Mo -2.46 1.22 0.00; Mo -1.23 0.00 2.46; Mo 1.23 0.00 -2.46; Mo 1.23 0.00 2.46; Mo -1.23 0.00 -2.46; Mo 0.00 -2.46 1.23; Mo 0.00 2.46 1.23; Mo 0.00 2.46 -1.23; Mo 0.00 -2.46 -1.23"}}, "added, as an interstitial": {"solution energy, eV": {"r²SCAN": 6.24, "PBEsol": 6.12, "RPBE": 5.89, "optB86b-vdW": 5.96}, "agreement": "r²SCAN, PBEsol, RPBE and optB86b-vdW put it from 5.89 to 6.24 eV, a spread of 6% of r²SCAN's value.", "in r²SCAN": {"form": "The guest lies off the sites, 1.06 Å from the nearest. Empty or shared site: Mo (1.1 Å from the guest). An atom of Mo (2.9 Å from the guest) stands on a site of Si. An atom of Si lies off the sites, 2.12 Å from the guest.", "guest's nearest atoms' distances, Å": {"Si": [2.12, 2.23], "Mo": [2.43, 2.46, 2.55, 2.6, 2.71]}, "guest's Bader charge, e": -0.74, "guest's Bader volume, Å³": 13.1, "guest's moment, μB": 0.0, "relaxation volume, Å³": 21.1, "atoms around the guest (x y z from it, Å)": "Si 0.22 0.02 2.11; Si 0.03 -1.43 -1.71; Mo -1.26 1.36 -1.57; Mo 1.28 1.36 -1.60; Mo 0.03 -2.30 1.10; Mo -0.03 2.37 1.08; Mo -2.43 -1.19 -0.19; Mo 2.47 -1.24 -0.20; Mo 2.40 1.22 1.05; Si -2.44 1.24 1.05", "strain energy of the fixed cell, eV": 0.2}}}, "compared": {"Mo-rich": {"lowest of these sites": {"r²SCAN": "Si site", "PBEsol": "Si site", "RPBE": "Si site", "optB86b-vdW": "Si site"}, "each route's highest saddle over the guest on its lowest site, eV": {"as an interstitial": {"r²SCAN": 8.26, "PBEsol": 8.14, "RPBE": 7.68, "optB86b-vdW": 7.81}, "by Mo vacancies": {"r²SCAN": 6.6, "PBEsol": 6.64, "RPBE": 6.0, "optB86b-vdW": 6.25}}, "lowest of these routes": {"r²SCAN": "by Mo vacancies", "PBEsol": "by Mo vacancies", "RPBE": "by Mo vacancies", "optB86b-vdW": "by Mo vacancies"}}, "Si-rich": {"lowest of these sites": {"r²SCAN": "Si site", "PBEsol": "Si site", "RPBE": "Si site", "optB86b-vdW": "Si site"}, "each route's highest saddle over the guest on its lowest site, eV": {"as an interstitial": {"r²SCAN": 6.94, "PBEsol": 6.66, "RPBE": 6.45, "optB86b-vdW": 6.59}, "by Mo vacancies": {"r²SCAN": 4.4, "PBEsol": 4.18, "RPBE": 3.97, "optB86b-vdW": 4.21}}, "lowest of these routes": {"r²SCAN": "by Mo vacancies", "PBEsol": "by Mo vacancies", "RPBE": "by Mo vacancies", "optB86b-vdW": "by Mo vacancies"}}}, "notes_on_the_results": {"doubts": ["The route by Mo vacancies has doubts, which its own record lists."]}, "run_times": ["r²SCAN relaxation of the perfect supercell, in our DFT code (128 atoms): 153 s on 16 vCPUs (Intel Xeon).", "r²SCAN single points at the full cutoff, on the fine mesh with a search for lower electronic states, and on the coarse mesh, in our DFT code, 7 runs (128 to 129 atoms): 40 to 57 s each on one H100.", "single points in PBEsol, RPBE, optB86b-vdW, in our DFT code, 4 runs (128 to 129 atoms): 12 to 29 s each on one H100.", "relaxations of a reference crystal or molecule in each functional, in our DFT code, 8 runs (1 to 8 atoms): 5 to 183 s each on 8 vCPUs (AMD EPYC).", "a search for single sites' forms with the learned potential PET-MAD-S 1.6, which only proposes structures, 2 runs (128 atoms): 84 to 110 s each on 4 vCPUs (AMD EPYC).", "r²SCAN relaxations of one site, in our DFT code, 2 runs (128 atoms): 154 to 183 s each on 8 vCPUs (AMD EPYC 9755).", "a search for forms and paths with the learned potential PET-MAD-S 1.6, which only proposes structures (129 atoms): 6,051 s on 8 vCPUs (Intel Xeon).", "a stretch of the search for the lowest path, which is many r²SCAN relaxations and elastic bands, in our DFT code (129 atoms): 943 s on one H100."]}